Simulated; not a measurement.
{"formula": "Ba2AgSbO6", "space_group": "I4/m", "property": "effective masses", "method": {"name": "r²SCAN without spin–orbit coupling or phonons, as the bare bands' conductivity masses, averaged over each edge's carriers at 300 K", "program": "The DFT code and BoltzTraP2 26.3.1"}, "notes": ["A carrier's mass is the harmonic mean over directions.", "The distance to the next band is the least at one k-point, among the states within 0.1 eV of the edge.", "Coordinates of k are in the reciprocal axes of the conventional cell.", "The remaining notes are on the crystal's structure and ground state.", "In our tests on oxides and fluorides of Cu or Ag that is beyond divalent, the gap in r²SCAN was typically 45 to 65% narrower than HSE06's, which may itself be too wide."], "caution": "Some of these results are doubtful; see the notes after them.", "values": {"electron_mass_mₑ": 2.8, "electron_masses_by_direction_mₑ": {"in the ab plane": 2.7, "along c": 3.1}, "electron_density_of_states_mass_mₑ": 11, "effective_density_of_conduction_states_at_300_K_per_cm3": 8.9e+20, "conduction_bottom_at": "near k = (0.26, 0.51, 0.47)", "distance_to_the_next_conduction_band_eV": 4.15, "hole_mass_mₑ": 3.5, "hole_masses_by_direction_mₑ": {"in the ab plane": 3.7, "along c": 3.1}, "hole_density_of_states_mass_mₑ": 10, "effective_density_of_valence_states_at_300_K_per_cm3": 8.3e+20, "valence_top_at": "zone-boundary point k = (0, 0, 1)", "distance_to_the_next_valence_band_eV": 0.0}, "structure": {"cell": {"a": 5.629, "c": 9.213}, "sites": [["Ag", "2a", 0, 0, 0], ["Ba", "4d", 0, 0.5, 0.25], ["Sb", "2b", 0, 0, 0.5], ["O", "4e", 0, 0, 0.2896], ["O", "8h", 0.201, 0.2992, 0]], "relaxed_in": "r²SCAN", "starting_structure": "a calculated one from the Alexandria database"}, "ground_state": {"method": "r²SCAN", "program": "dft", "energy_above_hull_meV_per_atom": 28, "magnetic_order": "none"}, "notes_on_the_results": {"notes": ["HSE06 puts the conduction bottom at zone-boundary point k = (0.5, 0.5, 0.5), so the electrons' masses may differ from these.", "The gap of these bands, 1.00 eV, is well under HSE06's with spin–orbit coupling, 1.86, so their edges may be other states than the real ones, or have other shapes."], "on_the_method": {"known_error": "We have no test on bands as narrow as its holes', whose masses depend strongly on the functional, and whose real carriers often hop as small polarons."}}, "run_times": {"this_property": ["r²SCAN single point with band energies, 2 runs (10 atoms, 4×4×4 k-mesh): 8 s (bands at 1 k-point) and 14 s (bands at 67 k-points) on 4 vCPUs (AMD EPYC).", "r²SCAN single point with band energies, 4 runs (10 atoms, 4×4×4 k-mesh): from 8 s (bands at 271 k-points) to 14 s (bands at 320 k-points) on 16 vCPUs (AMD EPYC), summing to 41 s.", "BoltzTraP2, band interpolation and Boltzmann transport (10 atoms, 6 bands, 582 irreducible k-points): 9 s on 4 vCPUs (Intel Xeon).", "Together these used 13 vCPU-minutes."]}}